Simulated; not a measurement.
{"series": "Ions by the loss of H from MH2(iBu), in the gas", "what_changes": "the central atom, M", "about": "These values are gathered from the members' own records, and the series may have further members that aren't given here. A pair of members is compared in the methods that have both. The methods disagree on it if two put it in opposite orders, each by more than any stated margin, and it's otherwise too close to tell if one is within that margin. Signs are counted likewise. A percentage is null where the mean size is within the margin. Agreement between methods doesn't show that they're right.", "quantities": [{"quantity": "the threshold at 0 K of dissociative attachment, with the electron on what is lost, in eV", "methods_and_checks": ["A threshold is the least energy that an electron has to bring for the parts at rest, with no barrier or resonance calculated, and a negative one means that the step gives out energy. Single points in PySCF, in a triple-zeta basis with diffuse functions (quadruple zeta for CCSD(T)), on ωB97X-D3(BJ) structures, with a shared spin–orbit shift and, unless the value is vertical, zero-point energy. A member may never have been made. Each ion has the lowest form that any start reached. Other isomers weren't searched for, and may lie lower. Thresholds of attachment aren't checked against measurements."], "members": [{"member": "e⁻ + AlH2(iBu) → AlH(iBu) + H⁻", "ωB97M-V": 2.89, "PBE0-D3(BJ)": 2.78, "r²SCAN-D4": 2.72, "B2GP-PLYP-D3(BJ)": 2.99, "CCSD(T)": 2.88}, {"member": "e⁻ + SiH2(iBu) → SiH(iBu) + H⁻", "ωB97M-V": 1.98, "PBE0-D3(BJ)": 2.36, "r²SCAN-D4": 2.44, "B2GP-PLYP-D3(BJ)": 2.37, "CCSD(T)": 2.13}, {"member": "e⁻ + GeH2(iBu) → GeH(iBu) + H⁻", "ωB97M-V": 1.55, "PBE0-D3(BJ)": 1.8, "r²SCAN-D4": 1.85, "B2GP-PLYP-D3(BJ)": 1.83, "CCSD(T)": 1.67}], "agreement": {"margin": 0.05, "all methods": {"on_each_member's_sign": {"agree": 3, "disagree": 0}, "on_each_pair's_order": {"agree": 3, "disagree": 0}}, "PBE0-D3(BJ) against ωB97M-V": {"on_each_member's_sign": {"agree": 3, "disagree": 0}, "on_each_pair's_order": {"agree": 3, "disagree": 0}, "mean_difference": 0.173, "mean_absolute_difference_as_percent_of_the_mean_size": 11.5, "mean_absolute_difference_in_changes_between_members_as_percent_of_their_mean_size": 36.6}, "r²SCAN-D4 against ωB97M-V": {"on_each_member's_sign": {"agree": 3, "disagree": 0}, "on_each_pair's_order": {"agree": 3, "disagree": 0}, "mean_difference": 0.197, "mean_absolute_difference_as_percent_of_the_mean_size": 14.5, "mean_absolute_difference_in_changes_between_members_as_percent_of_their_mean_size": 47.0}, "B2GP-PLYP-D3(BJ) against ωB97M-V": {"on_each_member's_sign": {"agree": 3, "disagree": 0}, "on_each_pair's_order": {"agree": 3, "disagree": 0}, "mean_difference": 0.257, "mean_absolute_difference_as_percent_of_the_mean_size": 12.0, "mean_absolute_difference_in_changes_between_members_as_percent_of_their_mean_size": 21.6}, "CCSD(T) against ωB97M-V": {"on_each_member's_sign": {"agree": 3, "disagree": 0}, "on_each_pair's_order": {"agree": 3, "disagree": 0}, "mean_difference": 0.0867, "mean_absolute_difference_as_percent_of_the_mean_size": 4.4, "mean_absolute_difference_in_changes_between_members_as_percent_of_their_mean_size": 11.9}}}, {"quantity": "the threshold at 0 K of dissociative ionisation, in eV", "methods_and_checks": ["A threshold is the least energy that an electron has to bring for the parts at rest, with no barrier or resonance calculated, and a negative one means that the step gives out energy. Single points in PySCF, in a triple-zeta basis with diffuse functions (quadruple zeta for CCSD(T)), on ωB97X-D3(BJ) structures, with a shared spin–orbit shift and, unless the value is vertical, zero-point energy. A member may never have been made. Each ion has the lowest form that any start reached. Other isomers weren't searched for, and may lie lower. The check that follows covers only the members that are marked as within it. On 16 measured thresholds of dissociative ionisation (of halomethanes, three hydrides and three carbonyls), ωB97M-V is off by a mean of 0.25 eV (2.1%), which passes the limit of 3% that was set beforehand, as do its trends."], "members": [{"member": "e⁻ + AlH2(iBu) → AlH(iBu)⁺ + H + 2 e⁻", "ωB97M-V": 9.63, "PBE0-D3(BJ)": 9.53, "r²SCAN-D4": 9.62, "B2GP-PLYP-D3(BJ)": 9.64, "CCSD(T)": 9.77}, {"member": "e⁻ + SiH2(iBu) → SiH(iBu)⁺ + H + 2 e⁻", "ωB97M-V": 10.54, "PBE0-D3(BJ)": 10.5, "r²SCAN-D4": 10.6, "B2GP-PLYP-D3(BJ)": 10.59, "CCSD(T)": 10.75}, {"member": "e⁻ + GeH2(iBu) → GeH(iBu)⁺ + H + 2 e⁻", "ωB97M-V": 10.18, "PBE0-D3(BJ)": 10.12, "r²SCAN-D4": 10.22, "B2GP-PLYP-D3(BJ)": 10.17, "CCSD(T)": 10.37}], "agreement": {"margin": 0.05, "all methods": {"on_each_member's_sign": {"agree": 3, "disagree": 0}, "on_each_pair's_order": {"agree": 3, "disagree": 0}}, "PBE0-D3(BJ) against ωB97M-V": {"on_each_member's_sign": {"agree": 3, "disagree": 0}, "on_each_pair's_order": {"agree": 3, "disagree": 0}, "mean_difference": -0.0667, "mean_absolute_difference_as_percent_of_the_mean_size": 0.7, "mean_absolute_difference_in_changes_between_members_as_percent_of_their_mean_size": 6.6}, "r²SCAN-D4 against ωB97M-V": {"on_each_member's_sign": {"agree": 3, "disagree": 0}, "on_each_pair's_order": {"agree": 3, "disagree": 0}, "mean_difference": 0.03, "mean_absolute_difference_as_percent_of_the_mean_size": 0.4, "mean_absolute_difference_in_changes_between_members_as_percent_of_their_mean_size": 7.7}, "B2GP-PLYP-D3(BJ) against ωB97M-V": {"on_each_member's_sign": {"agree": 3, "disagree": 0}, "on_each_pair's_order": {"agree": 3, "disagree": 0}, "mean_difference": 0.0167, "mean_absolute_difference_as_percent_of_the_mean_size": 0.2, "mean_absolute_difference_in_changes_between_members_as_percent_of_their_mean_size": 6.6}, "CCSD(T) against ωB97M-V": {"on_each_member's_sign": {"agree": 3, "disagree": 0}, "on_each_pair's_order": {"agree": 3, "disagree": 0}, "mean_difference": 0.18, "mean_absolute_difference_as_percent_of_the_mean_size": 1.8, "mean_absolute_difference_in_changes_between_members_as_percent_of_their_mean_size": 7.7}}}, {"quantity": "the threshold at 0 K of dissociative attachment, with the electron on what remains, in eV", "methods_and_checks": ["A threshold is the least energy that an electron has to bring for the parts at rest, with no barrier or resonance calculated, and a negative one means that the step gives out energy. Single points in PySCF, in a triple-zeta basis with diffuse functions (quadruple zeta for CCSD(T)), on ωB97X-D3(BJ) structures, with a shared spin–orbit shift and, unless the value is vertical, zero-point energy. A member may never have been made. Each ion has the lowest form that any start reached. Other isomers weren't searched for, and may lie lower. Thresholds of attachment aren't checked against measurements."], "members": [{"member": "e⁻ + AlH2(iBu) → AlH(iBu)⁻ + H", "ωB97M-V": 2.56, "PBE0-D3(BJ)": 2.43, "r²SCAN-D4": 2.5, "B2GP-PLYP-D3(BJ)": 2.57, "CCSD(T)": 2.49}, {"member": "e⁻ + SiH2(iBu) → SiH(iBu)⁻ + H", "ωB97M-V": 2.04, "PBE0-D3(BJ)": 2.02, "r²SCAN-D4": 2.05, "B2GP-PLYP-D3(BJ)": 2.11, "CCSD(T)": 2.04}, {"member": "e⁻ + GeH2(iBu) → GeH(iBu)⁻ + H", "ωB97M-V": 1.51, "PBE0-D3(BJ)": 1.47, "r²SCAN-D4": 1.47, "B2GP-PLYP-D3(BJ)": 1.52, "CCSD(T)": 1.52}], "agreement": {"margin": 0.05, "all methods": {"on_each_member's_sign": {"agree": 3, "disagree": 0}, "on_each_pair's_order": {"agree": 3, "disagree": 0}}, "PBE0-D3(BJ) against ωB97M-V": {"on_each_member's_sign": {"agree": 3, "disagree": 0}, "on_each_pair's_order": {"agree": 3, "disagree": 0}, "mean_difference": -0.0633, "mean_absolute_difference_as_percent_of_the_mean_size": 3.1, "mean_absolute_difference_in_changes_between_members_as_percent_of_their_mean_size": 10.5}, "r²SCAN-D4 against ωB97M-V": {"on_each_member's_sign": {"agree": 3, "disagree": 0}, "on_each_pair's_order": {"agree": 3, "disagree": 0}, "mean_difference": -0.03, "mean_absolute_difference_as_percent_of_the_mean_size": 1.8, "mean_absolute_difference_in_changes_between_members_as_percent_of_their_mean_size": 6.7}, "B2GP-PLYP-D3(BJ) against ωB97M-V": {"on_each_member's_sign": {"agree": 3, "disagree": 0}, "on_each_pair's_order": {"agree": 3, "disagree": 0}, "mean_difference": 0.03, "mean_absolute_difference_as_percent_of_the_mean_size": 1.5, "mean_absolute_difference_in_changes_between_members_as_percent_of_their_mean_size": 5.7}, "CCSD(T) against ωB97M-V": {"on_each_member's_sign": {"agree": 3, "disagree": 0}, "on_each_pair's_order": {"agree": 3, "disagree": 0}, "mean_difference": -0.02, "mean_absolute_difference_as_percent_of_the_mean_size": 1.3, "mean_absolute_difference_in_changes_between_members_as_percent_of_their_mean_size": 7.6}}}]}